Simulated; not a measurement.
{"formula": "Ba2RuO5", "space_group": "P4/mmm", "property": "Mössbauer parameters", "of": {"nucleus": "99Ru"}, "method": {"name": "r²SCAN", "program": "dft", "known_error": "In our tests its isomer shifts missed 11 measured ones by 0.06 mm/s on average, of a range of 1.9."}, "notes": ["The parameters are for atoms at rest. Velocities are for the γ ray of 89.4 keV. The coupling is eQVzz, for the excited level's tabulated quadrupole moment Q of +231 mb (Stone, IAEA, INDC(NDS)-0833, 2021).", "The hyperfine field rests on the calculated magnetic order, leaves out its orbital and dipolar parts, which can be as large, and isn't given as a value. In our tests on two oxides, with parallel spins, it was 0.9 and 2.9 times the measured one.", "The isomer shift is against Ru metal, from the density at the nucleus by a straight line that is fitted to the measured shifts of 11 sites. Four of those are complex ions, which we calculated in salts of our own choice. We haven't compared this nucleus's calculated couplings with measured ones.", "The gradients are those of the magnetic state, whose order, uneven filling of the orbitals or slight distortion can give a site a gradient or an asymmetry that the structure's symmetry forbids.", "The gradient at Ru depends on how its open d shell is filled, which spin–orbit coupling, left out here, can change. In our tests on four salts of Fe with nearly degenerate d orbitals, the splittings were mostly 1.6 to 3 times too large.", "The remaining notes are on the crystal's structure and ground state.", "Without a U, r²SCAN can turn an insulating oxide or halide with moments into a metal.", "r²SCAN can give a metal moments that are too large, or that the real one lacks, and can choose the wrong order."], "caution": "The crystal's structure or ground state is in some doubt; see the notes after the results.", "values": {"sites": {"Ru": {"isomer_shift_mm_per_s": 0.3, "quadrupole_coupling_mm_per_s": -0.09, "Vzz_1e21_V_per_m2": -1.16, "asymmetry": 0.0, "Vzz_axis": "along c (towards a neighbouring O)", "contact_hyperfine_field_T": null}}}, "structure": {"cell": {"a": 5.884, "c": 3.845}, "sites": [["Ba", "2e", 0, 0.5, 0.5], ["Ru", "1a", 0, 0, 0], ["O", "1b", 0, 0, 0.5], ["O", "4j", 0.2277, 0.2277, 0]], "relaxed_in": "r²SCAN", "starting_structure": "a calculated one from the Open Quantum Materials Database"}, "ground_state": {"method": "r²SCAN", "program": "dft", "energy_above_hull_meV_per_atom": 72, "magnetic_order": "antiferromagnetic"}, "notes_on_the_results": {"notes": ["At Ru the calculation gives a contact hyperfine field of size 29.6 T.", "By Löwdin's projections, Ru's d orbitals hold 5.94 electrons, and dxy + dx²−y² − (dxz + dyz)/2 − dz² is −0.24, with z along the axis of Vzz. These counts move charge from anions to cations, so they compare only between sites with like neighbours, and to about 0.03 electron. A positive imbalance makes Vzz more positive, but uneven p orbitals, which aren't counted, often outweigh it.", "The remaining notes are on the crystal's structure and ground state.", "The ground state leaves out spin–orbit coupling, which is strong on Ru, and can change or remove the moments, and with them the order and any gap."]}, "run_times": {"this_property": ["r²SCAN single point with electric field gradients, 2 runs (16 atoms, spin-polarised): 18 s (7×7×7 k-mesh) and 26 s (9×9×9 k-mesh) on 16 vCPUs (AMD EPYC).", "r²SCAN single point (16 atoms, 7×7×7 k-mesh, spin-polarised): 24 s on 16 vCPUs (AMD EPYC).", "Together these used 18 vCPU-minutes."]}}